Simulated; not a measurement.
{"material": "amorphous SiO₂/largely crystalline HfO₂ with an oxide layer of Eu", "family": "dipole layers between amorphous silica and largely crystalline hafnia", "design": {"dopant": "Eu", "codopant": null, "share": 50}, "added_cations_1e14_per_cm2": {"Eu": 7.26}, "method": "Learned potentials made this structure. NEP89 quenched the two films, and PET-MAD relaxed them, and then, with every mass set to 25 u, melted the middle of the stack at 5000 K, held it at 3200 K for 4.5 ps, cooled it to 1400 K in 9 ps and then to 100 K, and relaxed it. r²SCAN in VASP at 420 eV (PAW, Γ point, dipole correction) then relaxed it for up to 12 steps, towards 0.12 eV/Å. Atoms tagged 0 stayed where the potentials put them, and those tagged 2 moved as one body. A threshold shift is the vacuum step of a blank, which is the same stack with a layer of HfO₂, less this stack's. The learned potential is poor for open 4f shells, so it melted Y in place of Eu, and only the DFT relaxation tells the two apart. There Eu is trivalent, with its 4f electrons held in the core, so their levels are left out of the gap. Our DFT code has no PAW file of Eu, Gd or Yb with 4f in the core, so VASP calculated these cells. The undoped ones are our DFT code's.", "check_against_measurements": "This method missed its check: for six elements, differences between mean shifts were 0.32 V off, where 0.25 was allowed and predicting no change gives 0.44. That supports a large change's direction, and not its size. The other quantities are unchecked. No measured shift was compared for Eu.", "limits": "There is no silicon channel, gate metal or fixed charge, and the layer was put at the interface by hand. The potentials have no explicit long-range electrostatics. PET-MAD's energies favour large dipoles more than r²SCAN's do, so it probably exaggerates differences between layers. The slab's free faces can set its gap. The melt's height is fixed by an assumed volume for each oxide, which the added thickness mostly repeats.", "note": "This is one small glass. Its step scatters from glass to glass by 0.6 to 1.2 V, depending on the layer, so only the mean of many is a prediction. A state's shares are of its weight inside VASP's PAW spheres, and another division would give other shares.", "zero_of_the_shifts": "The blank only adds HfO₂ to HfO₂, which should shift nothing, yet its vacuum step lies 0.26 ± 0.05 V from that of the stack with no layer, for an unknown cause. So the zero of these shifts is unsure by about that much, and those from the blank were mostly more negative than the measured ones.", "threshold_shift_of_all_cells_V": {"mean": -0.406, "standard_error": 0.071, "cells": 128, "mean_from_the_stack_with_no_layer": -0.141}, "r2SCAN": {"vacuum_step_hafnia_less_silica_eV": -0.857, "slab_gap_eV": 4.061, "highest_filled_state_shares": {"O": 0.95, "Si": 0.0, "Hf": 0.05, "Eu": 0.0}, "lowest_empty_state_shares": {"O": 0.21, "Si": 0.01, "Hf": 0.43, "Eu": 0.35}, "threshold_shift_V": -0.736, "largest_force_left_eV_per_angstrom": 0.196, "dopants": {"Eu": {"effective_coordination_number": 5.55, "oxygen_bond_angstrom": 2.321, "share_of_its_oxygens_on_Si": 0.26, "share_of_its_oxygens_on_Hf": 0.77}}, "Si_O_Si_bridges": 44, "oxygens_on_one_Si": 8, "O_O_bonds": 0}, "structure_from_the_learned_potentials": {"cell_angstrom": [10.5, 10.5, 29.0], "elements": "O O O Si O O Si O O Si Si Si O O Si Si O Si O Si O Si Si Si O O Si O Si O O O Si Si O O Si O O Si O O Si O O O O O O O O O O Si O Si Si O O Si O O O O O O O O Si O O O O O O O Hf Hf Hf Hf Hf Hf O Hf O Hf O O O O Hf O Hf O O O Hf O O Hf O O O O O O Hf Hf O O O O Hf Hf O O O O O O O O O O Hf O O O O O Hf Hf Hf Hf O Hf O Hf O O O O O Hf O Eu Eu O Eu Eu Eu O O O Eu O Eu O O O O O Eu O", "tags": "10010000100000111011110111110010001010000100001011110011000110000111010121122221211111121222112222112211111121212121211121222121221122221212122111111111111111111111", "positions_angstrom": [[0.938, 0.311, 12.662], [1.394, 6.51, 7.317], [8.62, 4.161, 5.059], [9.05, 6.366, 10.27], [8.257, 10.079, 8.599], [5.277, 7.773, 5.531], [3.845, 8.242, 6.099], [9.301, 0.424, 6.497], [5.163, 8.386, 9.952], [4.896, 7.31, 8.81], [1.675, 0.043, 8.685], [8.517, 4.153, 8.187], [9.757, 8.275, 7.231], [2.667, 0.768, 7.648], [8.416, 10.366, 10.251], [7.115, 2.314, 11.182], [6.303, 1.439, 12.286], [6.628, 7.547, 6.385], [2.879, 1.877, 11.998], [2.3, 0.35, 11.783], [0.594, 8.685, 17.882], [6.475, 8.284, 10.92], [4.367, 3.67, 6.102], [3.876, 8.059, 12.278], [9.609, 9.694, 11.177], [9.6, 6.115, 11.733], [7.654, 4.125, 13.67], [5.577, 7.954, 12.288], [2.022, 5.938, 5.934], [6.277, 7.185, 7.952], [7.633, 7.263, 10.496], [3.202, 4.806, 5.968], [3.911, 0.792, 6.637], [8.727, 9.536, 7.148], [6.38, 2.608, 9.7], [3.847, 7.892, 7.703], [10.057, 9.9, 12.776], [3.892, 2.138, 5.679], [4.679, 3.568, 7.691], [0.535, 7.675, 8.037], [0.061, 2.708, 6.228], [7.602, 3.604, 12.1], [7.195, 4.681, 5.73], [7.486, 8.92, 6.317], [1.434, 8.998, 8.281], [0.747, 5.16, 5.217], [7.072, 9.756, 10.949], [3.81, 9.864, 5.856], [10.245, 7.067, 9.363], [8.402, 1.428, 10.682], [3.303, 9.581, 12.147], [1.159, 5.9, 14.313], [7.202, 4.192, 7.267], [10.064, 4.243, 5.879], [7.168, 5.686, 13.84], [3.589, 5.405, 10.727], [5.148, 2.332, 8.62], [7.341, 6.294, 5.668], [0.371, 0.977, 8.484], [3.387, 3.029, 10.966], [2.063, 0.116, 10.22], [2.702, 7.331, 5.345], [9.688, 4.899, 7.33], [8.979, 2.593, 8.304], [5.714, 4.137, 5.252], [3.928, 2.188, 9.706], [4.424, 5.887, 9.415], [8.47, 4.998, 9.556], [9.943, 1.676, 7.352], [4.423, 4.214, 11.58], [5.21, 1.019, 7.633], [3.222, 6.843, 11.401], [9.964, 0.888, 23.941], [6.088, 6.641, 16.806], [8.037, 9.583, 18.078], [1.215, 3.282, 21.925], [2.967, 4.699, 22.406], [1.214, 2.036, 23.513], [8.22, 7.281, 23.516], [10.418, 6.746, 17.583], [6.467, 4.7, 22.406], [6.729, 0.724, 18.385], [6.833, 3.041, 14.648], [8.158, 8.54, 19.762], [0.913, 6.484, 19.407], [4.613, 10.093, 16.152], [6.312, 7.398, 19.659], [8.226, 8.53, 21.933], [7.454, 0.923, 16.163], [1.216, 5.809, 22.126], [9.967, 9.945, 22.419], [1.218, 8.531, 21.933], [1.224, 4.328, 19.49], [8.673, 6.862, 18.667], [9.97, 8.577, 23.895], [2.966, 8.579, 23.889], [8.216, 2.034, 23.511], [2.964, 3.332, 23.881], [6.574, 9.894, 20.243], [6.824, 5.784, 18.485], [9.965, 3.33, 23.886], [4.715, 0.561, 22.122], [10.019, 9.288, 20.275], [4.911, 4.789, 18.122], [4.992, 1.745, 17.498], [4.124, 8.109, 16.102], [4.038, 6.499, 17.321], [1.863, 4.8, 15.726], [4.718, 5.813, 22.118], [9.659, 7.526, 15.886], [6.464, 3.33, 23.877], [2.969, 4.694, 20.326], [2.964, 9.947, 22.415], [6.748, 0.774, 14.123], [2.971, 6.136, 23.934], [6.62, 4.632, 20.218], [8.218, 0.557, 22.127], [9.882, 4.186, 20.239], [5.174, 9.759, 18.064], [2.19, 2.723, 18.763], [2.966, 0.891, 23.937], [8.528, 1.78, 18.487], [1.214, 0.559, 22.128], [4.713, 3.287, 21.922], [6.465, 9.948, 22.414], [3.452, 7.497, 18.975], [6.468, 6.137, 23.933], [3.861, 5.208, 15.633], [8.222, 3.282, 21.925], [8.218, 5.81, 22.122], [8.087, 3.224, 19.793], [4.761, 8.765, 19.796], [4.714, 2.037, 23.507], [4.719, 7.283, 23.512], [9.966, 6.135, 23.938], [9.967, 4.696, 22.41], [2.93, 9.693, 20.254], [1.218, 7.282, 23.517], [7.96, 4.227, 17.911], [6.469, 8.579, 23.886], [1.994, 6.61, 16.757], [4.717, 8.535, 21.93], [6.463, 0.89, 23.935], [1.348, 8.432, 19.762], [3.609, 7.62, 13.787], [1.934, 8.146, 15.096], [9.631, 6.396, 13.793], [2.396, 4.29, 10.441], [8.765, 2.775, 16.386], [5.698, 7.213, 14.658], [1.763, 1.403, 17.042], [6.182, 9.387, 14.835], [0.496, 4.635, 17.351], [0.094, 8.572, 13.569], [9.144, 9.81, 16.218], [9.126, 4.134, 14.423], [4.777, 3.101, 15.81], [6.363, 2.048, 19.833], [8.82, 0.003, 13.723], [4.892, 1.135, 14.814], [10.284, 1.172, 16.345], [2.628, 10.195, 15.984], [4.449, 3.191, 19.571], [2.527, 2.895, 15.712]]}, "structure_after_r2SCAN": {"cell_angstrom": [10.5, 10.5, 29.0], "elements": "O O O Si O O Si O O Si Si Si O O Si Si O Si O Si O Si Si Si O O Si O Si O O O Si Si O O Si O O Si O O Si O O O O O O O O O O Si O Si Si O O Si O O O O O O O O Si O O O O O O O Hf Hf Hf Hf Hf Hf O Hf O Hf O O O O Hf O Hf O O O Hf O O Hf O O O O O O Hf Hf O O O O Hf Hf O O O O O O O O O O Hf O O O O O Hf Hf Hf Hf O Hf O Hf O O O O O Hf O Eu Eu O Eu Eu Eu O O O Eu O Eu O O O O O Eu O", "tags": "10010000100000111011110111110010001010000100001011110011000110000111010121122221211111121222112222112211111121212121211121222121221122221212122111111111111111111111", "positions_angstrom": [[1.039, 0.198, 12.643], [1.394, 6.51, 7.317], [8.62, 4.161, 5.059], [9.067, 6.347, 10.234], [8.257, 10.079, 8.599], [5.277, 7.773, 5.531], [3.845, 8.242, 6.099], [9.301, 0.424, 6.497], [5.213, 8.417, 9.912], [4.896, 7.31, 8.81], [1.675, 0.043, 8.685], [8.517, 4.153, 8.187], [9.757, 8.275, 7.231], [2.667, 0.768, 7.648], [8.464, 10.323, 10.228], [7.155, 2.269, 11.084], [6.298, 1.416, 12.164], [6.628, 7.547, 6.385], [2.9, 1.882, 11.999], [2.386, 0.336, 11.758], [1.141, 8.312, 17.7], [6.511, 8.255, 10.891], [4.367, 3.67, 6.102], [3.912, 8.066, 12.28], [9.716, 9.664, 11.071], [9.676, 6.072, 11.655], [7.859, 3.968, 13.524], [5.605, 7.87, 12.226], [2.022, 5.938, 5.934], [6.277, 7.185, 7.952], [7.664, 7.24, 10.455], [3.202, 4.806, 5.968], [3.911, 0.792, 6.637], [8.727, 9.536, 7.148], [6.418, 2.603, 9.631], [3.847, 7.892, 7.703], [10.108, 9.886, 12.673], [3.892, 2.138, 5.679], [4.679, 3.568, 7.691], [0.535, 7.675, 8.037], [0.061, 2.708, 6.228], [7.706, 3.541, 11.955], [7.195, 4.681, 5.73], [7.486, 8.92, 6.317], [1.434, 8.998, 8.281], [0.747, 5.16, 5.217], [7.16, 9.702, 11.002], [3.81, 9.864, 5.856], [10.252, 7.054, 9.336], [8.443, 1.381, 10.619], [3.437, 9.607, 12.07], [1.46, 5.672, 14.123], [7.202, 4.192, 7.267], [10.064, 4.243, 5.879], [7.363, 5.498, 13.78], [3.583, 5.418, 10.746], [5.148, 2.332, 8.62], [7.341, 6.294, 5.668], [0.371, 0.977, 8.484], [3.405, 3.043, 10.977], [2.104, 0.128, 10.202], [2.702, 7.331, 5.345], [9.688, 4.899, 7.33], [8.979, 2.593, 8.304], [5.714, 4.137, 5.252], [3.954, 2.198, 9.724], [4.417, 5.903, 9.433], [8.454, 4.993, 9.541], [9.943, 1.676, 7.352], [4.436, 4.233, 11.586], [5.21, 1.019, 7.633], [3.215, 6.855, 11.42], [10.351, 0.621, 23.73], [6.381, 6.4, 16.684], [8.421, 9.323, 17.886], [1.602, 3.014, 21.714], [3.354, 4.432, 22.195], [1.602, 1.769, 23.302], [8.608, 7.014, 23.305], [10.757, 6.35, 17.505], [6.854, 4.433, 22.194], [7.138, 0.442, 18.218], [7.102, 2.816, 14.473], [8.544, 8.28, 19.566], [1.273, 6.166, 19.266], [4.947, 9.932, 16.1], [6.691, 7.126, 19.502], [8.613, 8.263, 21.722], [7.597, 0.748, 16.047], [1.604, 5.542, 21.914], [10.355, 9.678, 22.208], [1.605, 8.264, 21.721], [1.608, 4.034, 19.431], [9.012, 6.571, 18.513], [10.358, 8.31, 23.684], [3.353, 8.312, 23.678], [8.603, 1.767, 23.3], [3.352, 3.064, 23.67], [6.974, 9.615, 20.071], [7.16, 5.534, 18.323], [10.352, 3.063, 23.675], [5.103, 0.294, 21.911], [10.415, 8.99, 20.048], [5.249, 4.453, 17.871], [5.264, 1.381, 17.418], [4.371, 7.918, 16.136], [4.348, 6.218, 17.21], [2.195, 4.593, 15.508], [5.105, 5.546, 21.906], [10.115, 7.244, 15.841], [6.851, 3.063, 23.666], [3.369, 4.451, 20.142], [3.351, 9.68, 22.204], [6.862, 0.674, 13.936], [3.358, 5.869, 23.723], [6.975, 4.358, 20.018], [8.605, 0.29, 21.915], [10.226, 3.953, 20.055], [5.627, 9.454, 17.925], [2.496, 2.447, 18.67], [3.353, 0.624, 23.726], [8.942, 1.533, 18.302], [1.601, 0.292, 21.917], [5.101, 3.02, 21.711], [6.853, 9.681, 22.203], [3.83, 7.178, 18.889], [6.855, 5.87, 23.722], [4.196, 5.076, 15.39], [8.609, 3.014, 21.713], [8.606, 5.543, 21.911], [8.459, 2.972, 19.59], [5.163, 8.485, 19.619], [5.102, 1.77, 23.296], [5.106, 7.016, 23.301], [10.354, 5.868, 23.727], [10.355, 4.429, 22.199], [3.329, 9.42, 20.059], [1.605, 7.015, 23.306], [8.281, 3.978, 17.725], [6.856, 8.312, 23.675], [2.332, 6.217, 16.707], [5.104, 8.268, 21.719], [6.851, 0.623, 23.724], [1.78, 8.121, 19.58], [3.667, 7.692, 13.799], [2.081, 8.074, 15.368], [9.89, 6.191, 13.743], [2.405, 4.292, 10.444], [9.081, 2.54, 16.145], [5.81, 6.991, 14.528], [1.922, 1.206, 16.913], [6.481, 9.216, 14.731], [0.743, 4.312, 17.098], [-0.094, 8.574, 13.596], [9.195, 9.511, 15.786], [9.358, 3.936, 14.192], [5.108, 2.95, 15.798], [6.799, 1.762, 19.659], [8.871, 0.115, 13.497], [5.085, 0.95, 14.728], [10.487, 0.785, 16.015], [2.972, 10.059, 15.998], [4.812, 2.835, 19.403], [2.841, 2.709, 15.608]]}, "run_times": ["melt and quench of 2 cells with the learned potential PET-MAD, 64 runs (164 atoms): 2,331 to 5,099 s each on 4 vCPUs (AMD EPYC, Intel Xeon).", "r²SCAN relaxation in VASP, 128 runs (164 atoms): 930 to 4,250 s each on 16 vCPUs (AMD EPYC, Intel Xeon).", "HSE06 single point in VASP, 4 runs (164 atoms): 1,273 to 1,551 s each on 16 vCPUs (AMD EPYC)."]}